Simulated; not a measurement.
{"formula": "BaPd2S4", "space_group": "P2_1/m", "property": "point defect", "of": {"defect": "S vacancy", "site": ["S", "2e", 0.7964, 0.25, 0.5094]}, "method": {"name": "HSE06 supercell at one k-point, with the atoms held where r²SCAN left them after a search in PBEsol, and corrected for its size", "program": "VASP 6.6.1, with our DFT code for the band gap and the permittivities, and pydefect 0.10.1 for the correction", "known_error": "Seven anion vacancies' levels were 0.5 eV from measured ones on average."}, "values": {"host_band_gap_eV": 1.78, "stable_charges": [1, 0], "transition_levels": [{"charges": "+1/0", "above_valence_band_eV": 0.41, "below_conduction_band_eV": 1.37}]}, "structure": {"cell": {"a": 6.753, "b": 6.82, "c": 7.269, "beta": 110.05}, "sites": [["Ba", "2e", 0.285, 0.25, 0.4945], ["Pd", "2a", 0, 0, 0], ["Pd", "2e", 0.517, 0.25, 0.0109], ["S", "2e", 0.0263, 0.25, 0.7876], ["S", "2e", 0.7964, 0.25, 0.5094], ["S", "4f", 0.3675, 0.0046, 0.1443]], "relaxed_in": "r²SCAN", "starting_structure": "a calculated one from the Materials Project"}, "ground_state": {"method": "r²SCAN", "program": "our DFT code", "energy_above_hull_meV_per_atom": 0, "magnetic_order": "none"}, "notes_on_the_results": {"notes": ["Charges from +2 to −2 were calculated, in a supercell of 56 atoms whose images lie 10.5 Å apart. There, at one mean-value k-point, away from Γ, VASP relaxed ten defect structures with PBEsol, and then, with r²SCAN, the best at each charge that the defect held. A relaxation stops, often at its first step in the second functional, once it is predicted to gain under 4 meV more in the first or 8 meV in the second, and that gain is counted. One that runs out of steps may have up to 50 meV left. The size correction (after Kumagai and Oba) uses a static permittivity of 12.5 to 15.5 by axis. Of three sites it is on the one that is lowest at a charge of 0, by 0.00 and 1.67 eV in PBEsol. Its other charges were started only there, and on another site its levels may differ.", "VASP then ran HSE06 on two of the defect's structures and on the perfect cell, with the atoms held. Those are the states that were stable in r²SCAN or might become so, and the hybrid hasn't tested any other charge. The valence-band top is the perfect cell's highest level, moved by r²SCAN's step from its k-point to the true top, and the gap of 1.8 eV is HSE06's by our DFT code.", "As the Fermi level rises through the gap, the defect's charge goes from +1 to 0. (+1/0) lies 0.41 eV above the valence-band top and 1.37 eV below the conduction-band bottom. No negative state was found to be stable in the gap.", "Counting from the valence-band top, the study from r²SCAN's energies, in the same gap, has (+1/0) at 0.55 eV.", "At a charge of 0, its nearest S (at first 2.09 Å away) moves about 0.35 Å inwards. At a charge of +1, with one unpaired electron and 79% of the atoms' spin on one S and one Pd, its nearest S (at first 2.09 Å away) moves about 0.15 Å outwards.", "The remaining notes are on the crystal's structure and ground state.", "At its size, the gap in r²SCAN is typically 20 to 40% too narrow, by our tests, and can be under half the real one."]}, "run_times": {"this_property": ["Our DFT code, r²SCAN single point (14 atoms, 36 k-points): 8 s on 4 vCPUs (AMD EPYC).", "Our DFT code, HSE06 single point with band energies (14 atoms, 48 k-points, bands at 3 k-points): 3.5 min on 16 vCPUs (AMD EPYC).", "Our DFT code, r²SCAN single point with band energies (14 atoms, 72 k-points, bands at 4 k-points): 13 s on 4 vCPUs (AMD EPYC).", "Our DFT code, r²SCAN DFPT Γ-point phonons, permittivity and Born charges with their ground state (14 atoms, 72 k-points, further k-points of its own for the field's response): 58 s on 16 vCPUs (AMD EPYC).", "pydefect, finite-size charge corrections, 10 runs: 2 s each on 4 vCPUs, summing to 20 s.", "Its runs, timed or not, include those on the perfect crystal, and the semilocal search for the defect's structures."]}}